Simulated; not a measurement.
{"formula": "La3Au2", "space_group": "C2/m", "property": "Bader charges", "method": {"name": "r²SCAN, with Bader's analysis of the density", "program": "our DFT code", "known_error": "In our tests on over 100 crystals, our DFT code's and VASP's mean charges of an element differed by 0.01 e in the median, and by about 0.3 e at most, in perchlorates, where our DFT code's match a calculation with all the electrons."}, "notes": ["Sites are numbered by element in the order of the structure's list, and are given only where an element's atoms differ by 0.05 e or more.", "A Bader charge is not an oxidation state: in a salt it's usually smaller, and in an alloy it also counts how the atoms share the space.", "Our own script averages the atoms' charges, and gives any maximum of the density on a bond between two like atoms of a non-metal or metalloid to those atoms.", "Electrons between the atoms, as in an electride, count as an atom's unless the density has a maximum there.", "The values leave out spin–orbit coupling."], "caution": "The crystal's structure or ground state is in some doubt; see the notes after the results.", "values": {"mean_charges_e": {"La": 1.1, "Au": -1.66}, "charges_of_unlike_sites_e": {"La1": 0.87, "La2": 1.22}, "mean_basin_volumes_Å3": {"La": 28.7, "Au": 33.9}}, "structure": {"cell": {"a": 12.42, "b": 4.068, "c": 7.304, "beta": 123.52}, "sites": [["La", "2a", 0, 0, 0], ["La", "4i", 0.1942, 0, 0.7002], ["Au", "4i", 0.486, 0, 0.6858]], "relaxed_in": "r²SCAN", "starting_structure": "a calculated one from the Alexandria database"}, "ground_state": {"method": "r²SCAN", "program": "our DFT code", "energy_above_hull_meV_per_atom": 78, "magnetic_order": "antiferromagnetic"}, "notes_on_the_results": {"notes": ["The remaining notes are on the crystal's structure and ground state.", "Another structure of this formula, one built by analogy with a form of Y₃Au₂, in space group P4/mbm, lies 42 meV per atom below the crystal.", "Only some starts reach its moments, and DFT often gives such a metal moments that the real one lacks, so this one's may not be real."]}, "run_times": {"this_property": ["Our DFT code, r²SCAN single point with Bader charges (5 atoms, 576 k-points, spin-polarised): 42 s on 16 vCPUs (Intel Xeon)."]}}